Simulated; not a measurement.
{"formula": "Gd2MgTiO6", "space_group": "P2_1/c", "property": "relaxed structure and formation energy", "method": {"name": "r²SCAN", "program": "dft", "known_error": "On oxides and halides in our tests, it missed measured formation enthalpies by 0.07 eV per atom and volumes by 1% on average. Its competing phases and elements may have used any of our builds. Put on one zero, their energies agreed within 0.13 meV per atom in nine of ten, but about one magnetic run in fifty ended in another state."}, "notes": ["A learned potential took the relaxation's first steps, and DFT finished it. No distortion of lower symmetry was looked for, except any that an order of spins or orbitals brings, so the crystal may be unstable against one.", "The hull is built from a list of measured and predicted phases of these elements, in the same method. Most of those were relaxed by a learned potential and then loosely by DFT, which in a few left the potential's cell as it was.", "In our tests the cohesive energies of 22 transition metals missed by 0.4 eV per atom on average, and a compound carries its elements' errors in proportion.", "A label such as O1 counts that element's sites, in the structure's order.", "Our list of phases has no other structure of this formula, so none was compared.", "In a wide-gap oxide of Ti, V, Nb, Ta, Mo or W, the gap in r²SCAN is typically 0 to 15% below the measured edge of absorption, by our tests.", "r²SCAN can choose the wrong magnetic order, or give one to a crystal that really has none."], "values": {"formation_energy_eV_per_atom": -3.534, "energy_above_hull_meV_per_atom": 0, "cohesive_energy_eV_per_atom": 6.68, "band_gap_eV": 3.8, "gap_is_direct": false, "least_direct_gap_eV": 3.81, "density_g_per_cm3": 6.95, "volume_Å3_per_atom": 11.53, "magnetic_order": "antiferromagnetic", "kind_of_order_is_decided_in_this_method": true, "net_moment_μB_per_formula_unit": 0.0, "dimensions_of_bonding": 3, "is_polar": false, "nearest_neighbours_Å": {"Ti–O": 1.95, "Mg–O": 2.06, "Gd–O": 2.27}, "neighbours": {"Gd": "8 O at 2.27 to 2.73 Å [1 more O at 3.20 Å]", "Mg": "6 O (2 at 2.06, 2 at 2.07 and 2 at 2.08 Å) [MgO₆ octahedron]", "Ti": "6 O (2 at 1.95, 2 at 1.96 and 2 at 1.98 Å) [TiO₆ octahedron]", "O1": "1 Ti at 1.95 Å, 1 Mg at 2.08 Å and 3 Gd (1 at 2.31, 1 at 2.55 and 1 at 2.69 Å)", "O2": "1 Ti at 1.98 Å, 1 Mg at 2.07 Å and 3 Gd (1 at 2.32, 1 at 2.53 and 1 at 2.73 Å)", "O3": "1 Ti at 1.96 Å, 1 Mg at 2.06 Å and 2 Gd at 2.27 and 2.35 Å"}, "shortest_distances_of_other_pairs_Å": {"Gd–Mg": 3.11, "Gd–Ti": 3.13, "Gd–Gd": 3.76, "Mg–Ti": 3.84}, "lowest_mixture_of_other_formulas": [{"formula": "Gd2TiO5", "space_group": "Pnma", "share_of_atoms": 0.8, "formation_energy_eV_per_atom": -3.664, "structure_is_from": "the Materials Project"}, {"formula": "MgO", "space_group": "Fm-3m", "share_of_atoms": 0.2, "formation_energy_eV_per_atom": -2.973, "structure_is_from": "the Materials Project"}], "energy_above_that_mixture_meV_per_atom": -8}, "structure": {"cell": {"a": 5.354, "b": 5.606, "c": 9.35, "beta": 124.75}, "sites": [["Gd", "4e", 0.2332, 0.0617, 0.7487], ["Mg", "2a", 0, 0, 0], ["Ti", "2d", 0.5, 0, 0.5], ["O", "4e", 0.1529, 0.1915, 0.4482], ["O", "4e", 0.2543, 0.707, 0.4436], ["O", "4e", 0.3605, 0.0359, 0.2566]], "relaxed_in": "r²SCAN", "before_relaxation": {"source": "a calculated one from the Open Quantum Materials Database", "space_group": "P2_1/c", "cell": {"a": 5.331, "b": 5.598, "c": 9.309, "beta": 124.74}, "sites": [["Gd", "4e", 0.2319, 0.0641, 0.7486], ["Mg", "2a", 0, 0, 0], ["Ti", "2d", 0.5, 0, 0.5], ["O", "4e", 0.1486, 0.1926, 0.4467], ["O", "4e", 0.2524, 0.7051, 0.4422], ["O", "4e", 0.3623, 0.0369, 0.2551]]}}, "notes_on_the_results": {"notes": ["Through its 8 O, Gd shares faces with 1 Mg and 1 Ti, edges with 4 Gd, 2 Mg and 2 Ti, and corners with 6 Gd, 1 Mg and 1 Ti. Through its 6 O, Mg shares faces with 2 Gd, edges with 4 Gd, and corners with 2 Gd and 6 Ti. Through its 6 O, Ti shares faces with 2 Gd, edges with 4 Gd, and corners with 2 Gd and 6 Mg.", "The formation energy is relative to ferromagnetic hcp Gd, hcp Mg, ω-Ti (lower in r²SCAN than its usual form) and O₂ molecules.", "The relaxed crystal is itself among the listed phases, one from our own calculations.", "The band gap is indirect, from Γ to the zone-boundary point k = (0.5, 0, 0). The least direct gap lies at Γ. Here k is in the reciprocal axes of the conventional cell."]}, "run_times": {"relaxation_and_ground_state": ["The learned potential PET-OMat, first guess at the structure, which DFT may not use (20 atoms): 9 s on 4 vCPUs (Intel Xeon).", "r²SCAN single point, 8 runs (20 atoms, spin-polarised): from 13 s (24 k-points, light settings) to 42 s (36 k-points) on 4 vCPUs (Intel Xeon), summing to 3.4 min.", "r²SCAN single point, 11 runs (spin-polarised): from 7 s (40 atoms, 18 k-points, light settings) to 57 s (20 atoms, 180 k-points) on 16 vCPUs, summing to 3.8 min.", "r²SCAN relaxation (20 atoms, 36 k-points, spin-polarised, 5 steps): 14 s on 16 vCPUs (Intel Xeon).", "r²SCAN single point with band energies, 3 runs (20 atoms, 180 k-points, spin-polarised): from 30 s (bands at 96 k-points) to 61 s (bands at 10 k-points) on 16 vCPUs, summing to 2.4 min.", "Together these used 1.9 vCPU-hours."]}}